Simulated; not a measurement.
{"formula": "Zr4CoRh3", "space_group": "Pm", "property": "magnetic ground state among collinear orders", "method": {"name": "r²SCAN", "program": "dft", "known_error": "On metals of V to Ni other than oxides and halides in our tests, it told rightly whether a magnet has a net moment or is an antiferromagnet in 82 of 96, made strong magnets' net moments 14% too large on average, and gave moments to 13 of 22 that have no magnetic order. Its competing phases and elements may have used any of our builds. Put on one zero, their energies agreed within 0.13 meV per atom in nine of ten, but about one magnetic run in fifty ended in another state."}, "notes": ["The moments are spins alone, and a site's is that within a sphere whose radius is about 0.4 of its atom's shortest bond.", "A label such as Zr1 counts that element's sites, in the structure's order.", "r²SCAN puts the magnetic metals Cr, Fe and Co too low in energy beside many of their compounds, so one that has been made can seem unstable, most of all where that element is among its competing phases.", "Plain r²SCAN's moments in the antiferromagnetic metals that we tested were about right where the measured ones are large, but 1 to 2 μB too high where those are about 2 μB or less. Plain r²SCAN also gives moments, small or large, to many metals that have no magnetic order."], "caution": "Some of these results are doubtful; see the notes after them.", "values": {"magnetic_order": "antiferromagnetic", "kind_of_order_is_decided_in_this_method": true, "net_moment_μB_per_formula_unit": 0.0, "site_moments_μB": {"Zr1": [0.06, -0.06], "Zr3": [0.07, -0.07], "Zr4": [0.07, -0.07], "Co": [0.83, -0.83]}, "list_of_orders": [{"order": "the ground state's order (spins opposed in none of the Co–Co pairs at 4.42 Å, all at 5.24 Å and none at 6.10 Å)", "energy_meV_per_magnetic_atom": -5.1}, {"order": "spins opposed in none of the Co–Co pairs at 4.42 Å, all at 5.24 Å and all at 6.10 Å", "energy_meV_per_magnetic_atom": -0.8}, {"order": "parallel spins on Co", "energy_meV_per_magnetic_atom": 0}, {"order": "spins opposed in none of the Co–Co pairs at 4.42 Å, none at 5.24 Å and all at 6.10 Å", "energy_meV_per_magnetic_atom": 0.3}, {"order": "spins opposed in all of the Co–Co pairs at 4.42 Å, all at 5.24 Å and none at 6.10 Å", "energy_meV_per_magnetic_atom": 0.9}]}, "structure": {"cell": {"a": 5.236, "b": 4.42, "c": 6.104, "beta": 90.94}, "sites": [["Zr", "1a", 0, 0, 0], ["Zr", "1a", 0.2324, 0, 0.5081], ["Zr", "1b", 0.5135, 0.5, 0.1462], ["Zr", "1b", 0.7228, 0.5, 0.6573], ["Co", "1a", 0.5367, 0, 0.8732], ["Rh", "1a", 0.7, 0, 0.3775], ["Rh", "1b", 0.0395, 0.5, 0.281], ["Rh", "1b", 0.2053, 0.5, 0.7839]], "relaxed_in": "r²SCAN", "starting_structure": "a calculated one from the Open Quantum Materials Database"}, "ground_state": {"method": "r²SCAN", "program": "dft", "energy_above_hull_meV_per_atom": 42}, "notes_on_the_results": {"notes": ["By their coarse meshes of k-points, the list's energies can be several meV off.", "Spins are parallel out to 4.42 Å, and opposed in all of the Co–Co pairs at 5.24 Å and in none at 6.10 Å. The spins form alternating (100) layers, 5.2 Å apart.", "This is the lowest state found from nine collinear starts. The list's distances and energies, per Co, are from rougher runs with fewer k-points, on the structure relaxed from parallel spins. With the full k-points, and relaxed only where that promised a gain, this state lies 5.2 meV per Co below the state whose large Co spins are parallel. Relaxing this order promised next to no gain, so its structure is the one to which the parallel start relaxed. The list leaves out further states, from +5.2 up."]}}